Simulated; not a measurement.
{"formula": "Cu2In2SeS3", "space_group": "C2", "property": "refractive index and optical absorption", "method": {"name": "r²SCAN by independent particles, moved to HSE06's gap, without excitons, local fields, phonons or spin–orbit coupling", "program": "dft", "known_error": "In our tests on 54 crystals with direct gaps over 1.2 eV, it missed the refractive index measured below the gap by 3% on average, while Abbe numbers were about a quarter too high, and absorption near the edge was often only half the measured."}, "notes": ["The onsets share the error of HSE06's gap. In our tests on 80 compounds of Cu or Ag, HSE06 missed the measured gap by 0.35 eV on average, and was usually too narrow.", "The remaining notes are on the crystal's structure and ground state.", "r²SCAN puts Cu's and Ag's filled d levels too high, so such a compound's gap is typically 0.6 to 1.1 eV too narrow, and can close."], "caution": "Some of these results are doubtful; see the notes after them.", "structure": {"cell": {"a": 12.567, "b": 5.592, "c": 5.586, "beta": 116.3}, "sites": [["Cu", "4c", 0.1324, 0, 0.3984], ["In", "4c", 0.1263, 0.4806, 0.8718], ["Se", "2a", 0, 0.7727, 0], ["S", "2b", 0, 0.2086, 0.5], ["S", "4c", 0.25, 0.7367, 0.7243]], "relaxed_in": "r²SCAN", "starting_structure": "a calculated one from the Open Quantum Materials Database"}, "values": {"refractive_index_at_long_wavelengths": 2.81, "electronic_permittivity": 7.9, "refractive_index_at_589_nm": 2.92, "refractive_index_at_589_nm_by_polarisation": {"nearly perpendicular to the bc plane": 2.88, "at 5° from c": 2.94, "along b": 2.95}, "birefringence_at_long_wavelengths": 0.058, "birefringence_at_589_nm": 0.072, "abbe_number": null, "onset_of_direct_absorption_at_1_per_μm_eV": 1.13, "onset_above_band_gap_eV": 0.04, "onset_of_direct_absorption_at_10_per_μm_eV": 2.3, "direct_absorption_at_589_nm_per_μm": 8.6, "efficiency_of_an_ideal_solar_cell_0.5_μm_thick_by_direct_absorption_percent": 31.7}, "ground_state": {"method": "r²SCAN", "program": "dft", "energy_above_hull_meV_per_atom": 3, "magnetic_order": "none"}, "notes_on_the_results": {"notes": ["Every transition is moved up by 0.80 eV, which makes the least direct gap 1.09 eV, as in HSE06. That is also its band gap.", "The transition across r²SCAN's least direct gap, at Γ, is allowed: its Kane energy 2|p|²/m is 1.3 eV, as a mean over polarisations. Another strong transition lies only 0.06 eV higher, and isn't counted.", "The polarisations' onsets lie close together: their spread, from where one reaches 1 per μm to where all do, is 0.06 eV.", "Up to 8 eV, the mean ε₂, smoothed, has peaks of 5.8 at 2.9 eV, 6.1 at 5.0 eV and 8.8 at 6.1 eV.", "Light of 589 nm lies above the direct gap, so the index there is the real part of a complex one, which we haven't tested and which can change fast with the wavelength. The mean index rises by 0.1234 from 656 to 486 nm, for an Abbe number of 15.6, which doesn't count, since the crystal absorbs at or near those wavelengths.", "Sunlight (AM1.5G) offers 44.4 mA/cm² above the band gap of 1.09 eV, of which a film 500 nm thick on a mirror, with no reflection at its front, absorbs 43.2. With only the radiative loss of a perfect absorber with that gap, a film's efficiency would be 31.7%. That is as uncertain as the absorption near the edge.", "The shift exceeds the gap that it corrects, so the strength of the absorption near the edge is uncertain."]}, "run_times": {"this_property": ["HSE06 single point (8 atoms, 100 k-points): 87 s on 16 vCPUs (AMD EPYC).", "r²SCAN single point with independent-particle optics, 2 runs (8 atoms, 200 k-points): 20 s (1 k-point for the optics, 11 empty bands) and 13 min (34 empty bands) on 4 vCPUs (AMD EPYC).", "Together these used 77 vCPU-minutes."]}}